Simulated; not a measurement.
{"reaction": "PMe2(iBu) → PMe2 + iBu", "what": "Loss of iBu from isobutyldimethylphosphine as a radical, in the gas", "ligands": {"Me": "methyl", "iBu": "isobutyl"}, "about": "Each species is calculated as one uncharged molecule in vacuum, in its lowest form found, whatever its form in a real solid, liquid or vapour. Molecules are chosen to fill series, and some have never been made.", "series": ["Loss of iBu from MMe2(iBu) as a radical, in the gas", "Loss of X from PMe2X as a radical, in the gas", "Loss of iBu from P(iBu)Z2 as a radical, in the gas"], "method": {"program": "The DFT code, in Gaussian basis sets, with all electrons and scalar relativity (X2C).", "structures": "Shapes, conformers and spins were searched with the learned potential OrbMol-v2. The lowest few of each spin were then relaxed in PBE0-D3(BJ), which also gave the harmonic vibrations. That used x2c-TZVPPall on C and H, and the energies' basis on other atoms.", "energies": "Single points on those structures, each with a search for lower electronic states, in x2c-TZVPPall (quadruple zeta from K on) with added diffuse functions, and with no counterpoise correction. Open shells are unrestricted, and so is a singlet where that lowers it. Each species has the spin that is lowest in ωB97M-V, which is the main method. ωB97M(2) is a double hybrid.", "CCSD(T)": "On restricted Hartree–Fock orbitals, in x2c-TZVPPall, plus MP2's change on going to x2c-QZVPPall with added diffuse functions. Hf to Hg instead have cc-pwCVTZ-PP and cc-pwCVQZ-PP, with core potentials. The valence is correlated, with any shells just under it, and the rest is frozen. It isn't extrapolated to a complete basis.", "thermal_terms": "An ideal gas at 1 bar, of rigid rotors with PBE0-D3(BJ)'s unscaled harmonic vibrations. The entropy of modes under about 100 cm⁻¹ is damped by Grimme's formula. Only one conformer counts, so entropies and free energies of floppy molecules are rough. All the methods share these terms, and the spin–orbit shift.", "charges_and_bond_orders": "Intrinsic charges and spin populations come from the DFT code's own form of intrinsic atomic orbitals, and bond orders are Wiberg–Mayer indices in similar orbitals.", "spin_orbit_coupling": "Only degenerate radicals' first-order lowering is counted, from their PBE0 orbitals, or for a free atom from the DFT code's built-in PBE atom."}, "check_against_measurements": "On 36 measured main-group bond enthalpies (nearly all to H, halogens or alkyls, and none of them to Ga or In), ωB97M-V is off by a mean of 10 kJ/mol (3.1%), and passes the marks that were set beforehand. Its changes between like molecules are 18% off, and 40 of the 40 clear ones have the right sign. The other methods' mean errors are PBE0-D3(BJ) 4.7% on 39, r²SCAN-D4 5.4% on 39, ωB97M(2) 3.3%, CCSD(T) 3.3% on 38. Cases that the two ωB97M functionals were probably fitted to don't count for those.", "check_of_the_search": "Of 139 random reactions that were searched again, with 2.5 times the effort and other random starts, 0 of 263 species and 2 of 32 saddles came out over 4 kJ/mol lower. The largest fall in a barrier was 41 kJ/mol (13%). The reaction enthalpies moved by a mean of 0.1 kJ/mol (0.04%). That leaves out 1 whose repeat hadn't ended.", "products_less_reactants": {"enthalpy_at_298_K_kJ_per_mol": {"ωB97M-V": 304.1, "PBE0-D3(BJ)": 289.0, "r²SCAN-D4": 269.8, "ωB97M(2)": 307.6, "CCSD(T)": 299.7}, "agreement": "The 5 values agree on its sign. They span 38 kJ/mol, or 12% of ωB97M-V's.", "its_parts_kJ_per_mol": {"ωB97M-V electronic energy": 320.2, "spin–orbit shift": 0.0, "PBE0-D3(BJ) zero-point energy": -20.0, "heating to 298 K": 3.9}, "PBE0-D3(BJ)_entropy_at_298_K_J_per_mol_K": 193, "ωB97M-V_Gibbs_energy_at_1_bar_kJ_per_mol": {"298 K": 247, "500 K": 206, "700 K": 165}, "D3(BJ)_dispersion's_part_of_PBE0's_value_kJ_per_mol": 15.1}, "the_broken_bond_in_PBE0-D3(BJ)": {"ligand": "iBu", "distances_Å": {"P–C": 1.849}, "bond_order": 0.96, "relaxed_force_constant_N_per_m": 277, "ligand's_intrinsic_charge_e": -0.18, "ligand's_Bader_charge_e": -0.49, "electronic_energy_to_part_the_unrelaxed_fragments_kJ_per_mol": 340, "their_relaxation_afterwards_kJ_per_mol": {"the rest": -1, "the ligand": -35}}, "ceilings_on_the_rate": {"method": "A rough ceiling, as no path was searched: the equilibrium constant, times the rate at which the two products would rejoin if every collision of hard spheres 5 Å across did so, and at most kT/h. A barrier to rejoining, a change of spin or the need to line up makes the real rate lower, perhaps by powers of ten. It's the forward rate alone, in the high-pressure limit, so a small molecule at a reactor's pressure can be far slower, and a surface far faster. The rates aren't checked against measurements, and an error of 10 kJ/mol changes one 8-fold at 300 °C. The methods share their entropies, whose error can be tenfold too, and isn't in the spread.", "200 °C": {"log10_of_the_rate_per_s": {"ωB97M-V": -13.5, "PBE0-D3(BJ)": -11.8, "r²SCAN-D4": -9.7, "ωB97M(2)": -13.9, "CCSD(T)": -13.0}, "spread_across_methods_in_powers_of_ten": 4.2, "in_ωB97M-V": {"set_by": "the products' parting", "ΔH_kJ_per_mol": 304, "log10_of_the_prefactor_of_exp(−ΔH/RT)_per_s": 20.1}}, "300 °C": {"log10_of_the_rate_per_s": {"ωB97M-V": -7.6, "PBE0-D3(BJ)": -6.2, "r²SCAN-D4": -4.5, "ωB97M(2)": -7.9, "CCSD(T)": -7.2}, "spread_across_methods_in_powers_of_ten": 3.4, "in_ωB97M-V": {"set_by": "the products' parting", "ΔH_kJ_per_mol": 304, "log10_of_the_prefactor_of_exp(−ΔH/RT)_per_s": 20.1}}, "400 °C": {"log10_of_the_rate_per_s": {"ωB97M-V": -3.5, "PBE0-D3(BJ)": -2.3, "r²SCAN-D4": -0.8, "ωB97M(2)": -3.8, "CCSD(T)": -3.1}, "spread_across_methods_in_powers_of_ten": 2.9, "in_ωB97M-V": {"set_by": "the products' parting", "ΔH_kJ_per_mol": 303, "log10_of_the_prefactor_of_exp(−ΔH/RT)_per_s": 20.0}}}, "species": [{"species": "PMe2(iBu)", "name": "isobutyldimethylphosphine", "formula": "C6H15P", "spin": "singlet", "starts_relaxed": {"by the learned potential": 32, "by DFT, until clearly higher": 3}, "in_PBE0-D3(BJ)": {"bonds_to_the_centre": [{"ligand": "Me", "count": 2, "distances_Å": {"P–C": 1.84}, "bond_order": 0.98, "relaxed_force_constant_N_per_m": 289, "ligand's_intrinsic_charge_e": -0.19}, {"ligand": "iBu", "count": 1, "distances_Å": {"P–C": 1.849}, "bond_order": 0.96, "relaxed_force_constant_N_per_m": 277, "ligand's_intrinsic_charge_e": -0.18}], "angles_degrees": {"C–P–C": [98, 99, 100]}, "centre's_charge_e": {"intrinsic": 0.55, "Bader": 1.53}, "dipole_moment_D": 1.22, "highest_filled_level_eV": -6.26, "orbital_gap_eV": 6.09, "zero_point_energy_kJ_per_mol": 519.3, "entropy_at_298_K_J_per_mol_K": 413, "strongest_harmonic_infrared_bands_[cm⁻¹,km/mol]": [[955, 27], [3016, 32], [3036, 97], [3110, 59], [3119, 55]], "atoms_Å": "P 0.000 0.000 0.000; C -0.125 -0.551 -1.751; H -0.025 0.305 -2.419; H -1.074 -1.054 -1.957; H 0.695 -1.237 -1.972; C -0.431 -1.580 0.836; H 0.379 -2.298 0.697; H -0.542 -1.408 1.908; H -1.358 -2.013 0.449; C -0.773 3.225 0.174; C -1.710 2.227 -0.491; C -3.143 2.740 -0.476; C -1.632 0.853 0.171; H 0.260 2.876 0.164; H -1.061 3.379 1.218; H -0.813 4.194 -0.328; H -1.406 2.120 -1.540; H -3.219 3.714 -0.965; H -3.498 2.855 0.552; H -3.819 2.051 -0.987; H -2.414 0.197 -0.230; H -1.826 0.960 1.244"}}, {"species": "PMe2", "name": "dimethylphosphorus", "formula": "C2H6P", "spin": "doublet", "⟨S²⟩_in_ωB97M-V": 0.753, "starts_relaxed": {"by the learned potential": 16, "by DFT, until clearly higher": 1}, "in_PBE0-D3(BJ)": {"bonds_to_the_centre": [{"ligand": "Me", "count": 2, "distances_Å": {"P–C": 1.839}, "bond_order": 1.02, "relaxed_force_constant_N_per_m": 285, "ligand's_intrinsic_charge_e": -0.17}], "angles_degrees": {"C–P–C": [98]}, "centre's_charge_e": {"intrinsic": 0.34, "Bader": 1.01}, "centre's_intrinsic_spin_population": 0.97, "dipole_moment_D": 1.52, "highest_filled_level_eV": -5.94, "orbital_gap_eV": 3.81, "zero_point_energy_kJ_per_mol": 193.1, "entropy_at_298_K_J_per_mol_K": 293, "strongest_harmonic_infrared_bands_[cm⁻¹,km/mol]": [[718, 21], [967, 27], [1459, 22], [3030, 22], [3103, 15]], "atoms_Å": "P 0.000 0.000 0.000; C 0.549 -0.385 -1.713; H -0.306 -0.633 -2.349; H 1.062 0.476 -2.142; H 1.233 -1.237 -1.720; C -0.792 -1.613 0.393; H -1.197 -1.593 1.405; H -0.068 -2.429 0.323; H -1.608 -1.826 -0.304"}}, {"species": "iBu", "name": "isobutyl radical", "formula": "C4H9", "smiles": "[CH2]C(C)C", "spin": "doublet", "⟨S²⟩_in_ωB97M-V": 0.753}], "run_times": ["search over shapes, conformers and spins, with the learned potential OrbMol-v2, 3 runs (9 to 22 atoms): 14 to 43 s each on 4 vCPUs (AMD EPYC).", "PBE0-D3(BJ) relaxations and vibrations, in the DFT code (22 atoms): 104 s on 8 vCPUs (AMD EPYC).", "single points in four functionals, with PBE0's charges and bond orders, in the DFT code (22 atoms): 100 s on 8 vCPUs (AMD EPYC).", "PBE0-D3(BJ) relaxations and vibrations, in the DFT code, 2 runs (9 to 13 atoms): 43 to 53 s each on 4 vCPUs (AMD EPYC).", "single points in four functionals, with PBE0's charges and bond orders, in the DFT code, 2 runs (9 to 13 atoms): 35 to 57 s each on 4 vCPUs (AMD EPYC).", "CCSD(T) in a triple-zeta basis, and MP2 in a quadruple-zeta one, in the DFT code (22 atoms): 404 s on 16 vCPUs (AMD EPYC).", "CCSD(T) in a triple-zeta basis, and MP2 in a quadruple-zeta one, in the DFT code, 2 runs (9 to 13 atoms): 36 to 80 s each on 8 vCPUs (AMD EPYC).", "PBE0-D3(BJ) single points of the two unrelaxed fragments, in the DFT code (9 atoms): 8 s on 4 vCPUs (AMD EPYC)."]}